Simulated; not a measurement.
{"material": "amorphous Zn₅₅In₃₇Sn₈ oxide", "family": "amorphous oxide semiconductors", "design": {"base": "Zn", "second": "Sn", "second_percent": 8, "third": "In", "third_percent": 37, "fourth": null, "fourth_percent": 0}, "nominal_atomic_percent": {"In": 16.34, "O": 55.85, "Sn": 3.53, "Zn": 24.28}, "method": "The learned potential PET-MAD-S 1.6 cooled 6 melts of about 98 atoms (starting temperature 2700 to 3200 K) at 63 to 180 K/ps, with its pressure corrected to DFT's, to 45% of their starting temperature, and then to 300 K in a few ps. r²SCAN+rVV10 then relaxed each glass's atoms and volume at 0 K. Springs kept the hot anions from pairing. So fast a quench leaves more disorder than a real glass has, and the composition may really crystallise or unmix. VASP then calculated the cells in r²SCAN+rVV10 at one k-point, without spin. A cell counts as relaxed if no force is over 0.15 eV/Å. A learned potential proposes how the ions follow a strain or a field, and directions in which it slides are pinned. That can leave one cell's modulus a fifth too high. The moduli are Voigt's averages, an upper bound. Neighbours are counted within 1.32 times the cation's usual distance to its three nearest anions, and their means are over the cations. The mean bond length averages each kind of bond's median. The formation energy is from the elements' crystals and molecules, whose runs had their own cutoff and k-meshes, with no correction. The electrons' responses are plain r²SCAN's. ε∞ is from our DFT code, by perturbation theory on a 3×3×3 mesh, with the cells as VASP had relaxed them. The ions' part of κ is VASP's, with Born charges from a finite field at one k-point. The spectrum is VASP's, of independent electrons on a 3×3×3 mesh, with the empty bands raised by HSE06's shift. Tauc's line is fitted where α is 30,000 to 200,000 per cm, and no gap is given where it ends well below the cells' lowest transitions. The index is at 633 nm, from our DFT code's ε∞, with that spectrum's dispersion.", "check_against_measurements": {"summary": "Against measurements on dense films and bulk glasses of oxides and oxynitrides, this method's mean error, and its root-mean-square error in a change, were: density 1% low and 5% (45 cases); Young's modulus 18% low and 21% (29 cases); index 1% high and 3% (34 cases); dielectric constant κ 3% low and 37% (76 cases); Tauc gap 13% low and 23% (31 cases, and 1 with no value). Over amorphous materials of all sorts, they were 1% high and 2% for 50 bond lengths, and 1% high and 13% for 53 coordination numbers. No formation energy or thermal conductivity was compared. Those cases had ε∞ from VASP's finite field at one k-point, so the index and κ with our DFT code's ε∞ haven't been compared with measurements.", "properties": {"density": {"bar": "met", "least_change_taken_as_resolved": "12%"}, "Young's modulus": {"bar": "missed, with an error in a change of 21% (23% among films), against a bar of 11% and 64% for predicting no change", "least_change_taken_as_resolved": "26%"}, "refractive index": {"bar": "missed, with an error in a change of 4.1% among films, against a bar of 3.5% and 19% for predicting no change", "least_change_taken_as_resolved": "7%"}, "dielectric constant κ": {"bar": "missed, with an error in a change of 37% (45% among films), against a bar of 15% and 90% for predicting no change", "least_change_taken_as_resolved": "57%"}, "mean bond length": {"bar": "missed, with an error in a change of 2.7% among films, against a bar of 2% and 22% for predicting no change", "least_change_taken_as_resolved": "4%"}, "mean coordination number": {"bar": "missed, with an error in a change of 13% (15% among films), against a bar of 10% and 69% for predicting no change", "least_change_taken_as_resolved": "17%"}}}, "density_g_per_cm3": {"mean": 6.189, "standard_error": 0.024, "cells": 6}, "youngs_modulus_gpa": {"mean": 104.04, "standard_error": 3.026, "cells": 6}, "refractive_index": {"mean": 2.202, "standard_error": 0.009, "cells": 4}, "static_dielectric_constant": {"mean": 13.897, "standard_error": 0.588, "cells": 4}, "mean_coordination": {"mean": 4.843, "standard_error": 0.033, "cells": 6}, "mean_bond_length_angstrom": {"mean": 2.067, "standard_error": 0.003, "cells": 6}, "formation_energy_ev_per_atom": {"mean": -1.65, "standard_error": 0.002, "cells": 6}, "reuss_lower_bound_on_youngs_modulus_gpa": 100.557, "neighbours": {"In": {"O": {"number": 5.469, "median_distance_angstrom": 2.158}}, "O": {"In": {"number": 1.591, "median_distance_angstrom": 2.158}, "Sn": {"number": 0.361, "median_distance_angstrom": 2.056}, "Zn": {"number": 1.879, "median_distance_angstrom": 1.993}}, "Sn": {"O": {"number": 5.667, "median_distance_angstrom": 2.056}}, "Zn": {"O": {"number": 4.306, "median_distance_angstrom": 1.993}}}, "notes_on_the_results": {"remarks": ["1 of the 6 melts showed Bragg peaks at first, and ended amorphous only when cooled again, faster.", "HSE06's highest filled and lowest empty levels at Γ, which may be a defect's, lie 2.00, 1.84, 2.15, 1.81 eV apart in the cells. It puts the six levels on each side of the gap 1.19 eV further apart, on average, than r²SCAN does.", "No Tauc gap is given, since the fitted line ends below the cells' lowest transitions.", "The cells' own indices are 2.198, 2.180, 2.202, 2.226, and those cells' mean density is 6.157 g/cm³.", "These cells' mean spectrum absorbs at the index's wavelength (α is about 3,000 cm⁻¹), so that figure is the real part."]}, "run_times": ["r²SCAN response to a field in our DFT code, 4 runs (97 to 100 atoms): 27 to 33 s each on one H100."]}